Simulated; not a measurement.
{"step": "PF2* → PF* + F*", "face": "MnP-type RhSi(011)", "about": "Part of a network of reactions for the thermal atomic layer deposition of RhSi on itself. The slab was cut from the crystal at rev-vdW-DF2's lattice (a = 5.570, b = 3.107, c = 6.393 Å), and is 7.0 Å thick, with its lowest 50% of atoms held and Si outermost. In rev-vdW-DF2 it had the lowest surface energy of 38 endings of 9 low-index faces that aren't polar, each in its smallest cell, at chemical potentials midway between those of the film's equilibria with its two neighbouring solids. In rev-vdW-DF2's tests of this slab with Cl, CO and an adatom, a finer k-mesh than the energies' moved an energy of adsorption by up to 0.02 eV (1.2%), and more held layers by 0.05 eV (3.8%), where the percentages are of those energies' mean size. The film is taken to be this form of the crystal, though it may grow in another, or be amorphous.", "method": "Plane-wave PAW DFT in our DFT code. rev-vdW-DF2 made the structures and vibrations, from starts that learned potentials proposed, and r²SCAN+rVV10, optB88-vdW and RPBE are single points on those structures. optB88-vdW is close kin to rev-vdW-DF2, so their agreement shows little, and RPBE has no dispersion, so it binds large fragments too weakly. A star marks what is adsorbed. Each fragment is alone in its cell on a clean face, where a film that grows is crowded and rough. Energies are electronic, with no zero-point energy unless they say so. The slab is Rh48Si48, with its lowest 48 atoms held, in a cell of 1.58 nm² by 22.5 Å, with a dipole correction. Its k-mesh is 2×2 shifted for structures and 2×2 shifted for energies, which are extrapolated from a Gaussian smearing of 0.2 eV. Each energy had a search for lower electronic states. rev-vdW-DF2's also tested for a magnet, and the other methods have spin only where it found one. Wavenumbers are with the slab held still, so by the reduced mass the stretch of a bond to one of its atoms is too low, by up to about half where that atom is much the lighter. Reactants and products are each at their lowest found, and apart, from runs that aren't among those timed here. Atoms count as bonded within 1.22 times the sum of their covalent radii plus 0.1 Å, and hollows of different stacking aren't told apart.", "search": "The learned potential PET-MAD began 18 scans and 40 guesses with the bonds half made, and refined the lowest, which it also tried at 24 other places. Another learned potential climbed from 32 copies of the lowest tops. DFT tried 2 of the lowest paths, and a lower one may exist. Moves between sites and conformers are taken to be faster than the step. One calculator jumped between all these structures, which is the likely cause of any warning on its trajectory's energy.", "known_errors": ["Against 15 barriers of small molecules on Ru, Rh, Ir and NiAl, derived from measurements (three are those of functionals that match molecular beams, one of them RPBE), the mean absolute error was 0.41 eV (46% of the mean size) in rev-vdW-DF2, 0.50 (55%) in r²SCAN+rVV10, 0.35 (39%) in optB88-vdW and 0.16 (18%) in RPBE. On average rev-vdW-DF2 put the 7 from the gas 0.56 eV (77%) too low, the 5 splittings on the surface 0.29 eV (31%) too low and the 3 recombinations 0.28 eV (22%) too high. In rev-vdW-DF2, 29 differences between them of over 0.2 eV (0.87 on average) were 58% off, and 86% had the right sign. So rev-vdW-DF2 missed our pass mark (0.2 eV and 25%, with differences under 50% off and 85% right in sign). RPBE met it. Trends between faces are barely tested. No measured case had a halogen, a precursor or a large ligand, or was on Mo or a silicide.", "A random 162 steps were searched again on PET-MAD alone, about three times as hard and from another seed. In rev-vdW-DF2 its top was over 0.1 eV lower (about 14% of a typical barrier) in 24, and that much higher in 11. Only 10 of the lower ones were converged saddles that lead to the products, and those were at most 0.5 eV lower.", "As a test of the program alone, VASP made r²SCAN+rVV10 single points on the same structures for 1099 steps of smaller fragments without spin. Its barriers differed from our DFT code's by a mean 0.004 eV (0.6% of their mean size), and by at most 0.03."], "outcome": "The top is a saddle that was converged on DFT's forces, with a negative curvature along its mode. DFT relaxations from its two sides gave the structures before and after it. Those could stop at 0.05 eV/Å, so either may be a shelf and no true minimum.", "top_above_the_reactants_eV": {"rev-vdW-DF2": 0.27, "r²SCAN+rVV10": 0.39, "optB88-vdW": 0.27, "RPBE": 0.33, "range": "0.12 eV, 38% of their mean size (0.12 eV without RPBE)"}, "reaction_energy_eV": {"rev-vdW-DF2": -1.08, "r²SCAN+rVV10": -1.06, "optB88-vdW": -1.13, "RPBE": -1.13, "range": "0.07 eV, 6% of their mean size (0.07 eV without RPBE)", "signs": "agree"}, "rates": {"about": "By transition-state theory, at kT/h over the highest in free energy of the top and the two sides, with no tunnelling, diffusion or count of equivalent paths. Where two fragments meet, a constant is per site, and is to be multiplied by both coverages. The adsorbate's atoms vibrate harmonically on a rigid slab, with imaginary modes and those under 50 cm⁻¹ raised to that, which understates the entropy of what is loosely bound.", "°C": [200, 300, 400], "forward": {"rev-vdW-DF2_zero_point_change_to_the_top_eV": -0.04, "rev-vdW-DF2_prefactor_over_the_top_at_300_°C_per_s": "3.5e+12", "log10_rate_constant_per_s": {"rev-vdW-DF2": [10.0, 10.5, 10.8], "r²SCAN+rVV10": [8.7, 9.4, 9.9], "optB88-vdW": [10.0, 10.5, 10.8], "RPBE": [9.3, 9.9, 10.3], "range": [1.3, 1.1, 0.9], "range_without_RPBE": [1.3, 1.1, 0.9]}}, "backward": {"rev-vdW-DF2_zero_point_change_to_the_top_eV": -0.01, "rev-vdW-DF2_prefactor_over_the_top_at_300_°C_per_s": "2.8e+12", "log10_rate_constant_per_s": {"rev-vdW-DF2": [-1.9, 0.7, 2.4], "r²SCAN+rVV10": [-2.9, -0.2, 1.7], "optB88-vdW": [-2.4, 0.2, 2.1], "RPBE": [-3.1, -0.4, 1.6], "range": [1.2, 1.1, 0.8], "range_without_RPBE": [1.0, 0.9, 0.7]}}}, "in_rev-vdW-DF2": {"apart": {"PF2*": "P to 2 Rh", "F*": "F to 1 Si", "PF*": "P to 2 Rh and 1 Si"}, "along_the_path": {"before": {"eV_against_the_top_on_the_structures_mesh": -0.27, "parting_P2–F3_Å": 1.6, "bonded": "P to 2 Rh"}, "top": {"eV_against_the_top_on_the_structures_mesh": 0.0, "parting_P2–F3_Å": 1.81, "bonded": "P to 2 Rh; F to 1 Si"}, "after": {"eV_against_the_top_on_the_structures_mesh": -1.13, "parting_P2–F3_Å": 3.13, "bonded": "P to 2 Rh; F to 1 Si"}}, "at_the_top": {"bonds_to_the_slab_Å": {"P2–Rh(s)": [2.26, 2.29], "F3–Si(s)": [2.09]}, "own_bonds_Å": {"F1–P2": 1.6, "P2–F3": 1.81}, "bader_charge_e": -0.24, "bader_charges_e": {"F1": -0.79, "P2": 1.33, "F3": -0.78}, "work_function_eV": {"clean": 4.84, "with_it": 4.93}, "d_band_centre_of_the_bonded_atoms_when_clean_eV": -2.06, "largest_move_of_a_slab_atom_Å": 0.25, "wavenumbers_cm-1": "156i 89 111 186 194 278 307 443 767", "structure_Å": "F1 0.00 0.00 2.47; P2 -0.25 -1.06 1.29; F3 -1.89 -1.52 1.90; Rh(s) -0.89 -0.09 -0.65; Rh(s) 1.11 -1.99 -0.29; Si(s) -2.89 -1.29 0.07"}}, "run_times": ["a search for a fragment's poses with the learned potential PET-MAD (99 atoms): 774 s on 16 vCPUs (AMD EPYC).", "a search for a step's saddles with the learned potential PET-MAD (99 atoms): 1,521 s on 16 vCPUs (Intel Xeon).", "rev-vdW-DF2 search for a saddle and its ends in our DFT code, with the learned potential PET-MAD choosing the steps (99 atoms): 1,980 s on 16 vCPUs (Intel Xeon).", "rev-vdW-DF2 relaxation of a slab in our DFT code (96 atoms): 34 s on 16 vCPUs (AMD EPYC).", "rev-vdW-DF2 single point on a slab in our DFT code, with a search for lower electronic states, 3 runs (96 to 99 atoms): 20 to 224 s each on 16 vCPUs (AMD EPYC).", "r²SCAN+rVV10 single point on a slab in our DFT code, with a search for lower electronic states, 2 runs (96 to 99 atoms): 98 to 107 s each on 16 vCPUs (AMD EPYC).", "optB88-vdW single point on a slab in our DFT code, with a search for lower electronic states, 2 runs (96 to 99 atoms): 34 to 111 s each on 16 vCPUs (AMD EPYC, Intel Xeon).", "RPBE single point on a slab in our DFT code, with a search for lower electronic states, 2 runs (96 to 99 atoms): 19 to 21 s each on 16 vCPUs (AMD EPYC).", "searches for saddles and their ends with a learned potential, and not DFT (99 atoms): 20 s on one shared H100.", "rev-vdW-DF2 force constants of an adsorbate by finite differences in our DFT code (99 atoms): 343 s on 16 vCPUs (AMD EPYC)."]}